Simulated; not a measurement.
{"formula": "MgCdSn2P4", "space_group": "I-4", "property": "orbital make-up of the electronic states", "method": {"name": "r²SCAN+rVV10, with Löwdin's projections of the states", "program": "our DFT code", "known_error": "In our tests on 61 crystals, our DFT code and VASP agreed within 0.05 eV on a centre and 1 point on a share nine times in ten, but another choice of orbitals often changes a share by 10 to 60% of itself, and typically moves a centre by 0.1 eV, or by 0.3 for an early metal's d and 0.7 for a metal's p."}, "notes": ["Our DFT code projects the states on free atoms' orbitals, made orthogonal by Löwdin's method, and our own script averages over energy, so counts and shares are approximate.", "A shell's centre is the mean energy of the middle 80% of its filled states, over all its element's atoms, and its marks are the means around their 10% and 90% points. Its count includes its share of the bonds, so a formally empty shell has one too.", "In our tests against measurement (in arXiv:1505.05245 and arXiv:2007.11150), r²SCAN put the d states of Zn and Cd 1.6 to 3.2 eV too high.", "Energies are from the valence-band top, and states are counted down to −17 eV. A shell may have gaps between its marks, so its centre is a mean and needn't be a level. Weight in a distant band can pull a mark far out, and the centre too.", "The shares of the highest filled and the lowest empty state are means over any states that are degenerate with them. Those within 0.3 eV can differ, since a flatter band nearby can outweigh that state.", "These states are calculated without spin–orbit coupling, which would split Sn 5p.", "The remaining notes are on the crystal's structure and ground state.", "The gap in r²SCAN+rVV10 is typically 20 to 30% too narrow, by our tests."], "caution": "Some of these results are doubtful; see the notes after them.", "values": {"filled_shells": {"Cd 4d": {"electrons_per_atom": 10.0, "centre_eV": -8.09, "lower_mark_eV": -8.6, "upper_mark_eV": -7.7}, "Sn 5s": {"electrons_per_atom": 1.2, "centre_eV": -8.16, "lower_mark_eV": -11.7, "upper_mark_eV": -5.0}, "Sn 5p": {"electrons_per_atom": 2.2, "centre_eV": null, "lower_mark_eV": null, "upper_mark_eV": -1.7}, "P 3p": {"electrons_per_atom": 4.2, "centre_eV": -2.3, "lower_mark_eV": -5.5, "upper_mark_eV": -0.6}}, "shares_within_0.3_eV_of_the_valence_band_top_percent": {"P 3p": 91, "Sn 5p": 3, "Cd 4d": 2, "the rest": 5}, "shares_within_0.3_eV_of_the_conduction_band_bottom_percent": {"P 3p": 25, "Sn 5s": 24, "Sn 5p": 2, "the rest": 50}, "shares_of_the_highest_filled_state_percent": {"P 3p": 92, "Sn 5p": 2, "Cd 4d": 2, "the rest": 4}, "shares_of_the_lowest_empty_state_percent": {"Sn 5s": 26, "P 3p": 16, "the rest": 59}}, "structure": {"cell": {"a": 5.9, "c": 11.491}, "sites": [["Mg", "2a", 0, 0, 0], ["Cd", "2c", 0, 0.5, 0.25], ["Sn", "2b", 0, 0, 0.5], ["Sn", "2d", 0, 0.5, 0.75], ["P", "8g", 0.2447, 0.2529, 0.6236]], "relaxed_in": "r²SCAN+rVV10", "starting_structure": "a calculated one from the Open Quantum Materials Database"}, "ground_state": {"method": "r²SCAN+rVV10", "program": "our DFT code", "energy_above_hull_meV_per_atom": 0, "magnetic_order": "none"}, "notes_on_the_results": {"notes": ["Part of Sn 5p lies far down, among the s bands, which pull its lower mark down to −10.4 eV, and can pull its centre too, which comes out at −4.60 eV, so neither is given as a value.", "The rest of the states lies in shells that aren't named, such as most elements' outer s, or in no orbital, as between the atoms. At the conduction-band bottom it is so large that the named shells are a poor description. Most metals' empty p shells aren't projected on, so their neighbours' counts and shares take in part of that weight."]}, "run_times": {"this_property": ["Our DFT code, r²SCAN+rVV10 single point with density of states (8 atoms, 5×5×5 k-mesh, 11×11×11 k-mesh for the density of states): 33 s on 16 vCPUs (AMD EPYC)."]}}